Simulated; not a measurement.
{"formula": "ZrAsO4", "space_group": "Cm", "property": "second-order optical susceptibility", "method": {"name": "r²SCAN perturbation theory to third order, for the electrons at low frequency with the ions held", "program": "The DFT code, with our own scripts for the figures over directions", "known_error": "In our tests on 17 crystals with gaps over 1.5 eV in r²SCAN, a main entry was typically 15% from the one measured with infrared light and at worst 3 times it, in NaNO₂, and small entries were far rougher."}, "notes": ["The response has local fields but no excitons, and keeps r²SCAN's own gap, which is about 4.5 eV on its k-mesh, though a mesh can miss the band edges.", "d is half of χ⁽²⁾, in Voigt's notation with x along a, y along b and z normal to both. Symmetry, and Kleinman's at low frequency, gives the entries that aren't listed, and all change sign in the inverted crystal.", "A powder's d is Kurtz and Perry's root mean square over orientations, which ignores phase matching. The largest d is a size, without its sign.", "Miller's ratio is the powder's d over the cube of the mean linear susceptibility.", "The remaining notes are on the crystal's structure and ground state.", "The gap in r²SCAN is typically 20 to 30% too narrow, by our tests."], "structure": {"cell": {"a": 8.721, "b": 6.669, "c": 6.525, "beta": 109.68}, "sites": [["Zr", "2a", 0, 0, 0], ["Zr", "2a", 0.4659, 0, 0.1937], ["As", "2a", 0.5447, 0, 0.7677], ["As", "2a", 0.9133, 0, 0.4271], ["O", "2a", 0.0278, 0, 0.689], ["O", "2a", 0.238, 0, 0.1572], ["O", "2a", 0.7157, 0, 0.3925], ["O", "2a", 0.7508, 0, 0.8863], ["O", "4b", 0.4712, 0.3129, 0.2909], ["O", "4b", 0.4924, 0.1815, 0.9395]], "relaxed_in": "r²SCAN", "starting_structure": "a calculated one from the Open Quantum Materials Database"}, "values": {"powder_d_pm_per_V": 3.77, "largest_d_with_pump_and_harmonic_polarised_alike_pm_per_V": 8.27, "light_polarised_for_that_d": "at θ = 16° from z and φ = 0° from x", "d_pm_per_V": {"d33": 7.36, "d11": -2.87, "d13": 2.02, "d31": 1.14, "d12": 0.41, "d32": 0.26}, "refractive_indices_for_light_polarised": {"along b": 1.859, "at θ = 3° from z and φ = 0° from x": 1.877, "at θ = 87° from z and φ = 180° from x": 2.02}, "miller_ratio_pm_per_V": 0.194}, "ground_state": {"method": "r²SCAN", "program": "dft", "energy_above_hull_meV_per_atom": 45, "magnetic_order": "none"}, "run_times": {"this_property": ["r²SCAN DFPT Raman tensors and χ⁽²⁾ with their ground state (12 atoms, 3×3×3 k-mesh, 48-point k-mesh for the density and further k-points of its own for the field's response): 1.8 min on 16 vCPUs (Intel Xeon)."]}}